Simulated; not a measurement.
{"material": "amorphous Hf₀.₇Ge₀.₃O₂ on monolayer MoSe₂", "family": "amorphous insulators on monolayer channels", "design": {"channel": "MoSe2", "host": "Hf", "guest": "Ge", "share": 0.3, "nitrogen": 0}, "what": "one periodic stack of amorphous Hf₀.₇Ge₀.₃O₂ and monolayer MoSe₂, with two interfaces", "formula": "Hf28Mo12Ge12H8O84Se24", "method": "A stack is periodic, with one perfect trigonal prismatic sheet of 12 formula units between the two faces of a film of the insulator. The film was melted and quenched alone by the learned potential PET-MAD, with every mass set to 25 u, and four hydrogens on each face, which extra anions balance (two H₂O in an oxide). Restraints kept it within 21 Å, the anions apart, and each hydrogen on an anion near its face. That potential, with D3's dispersion, laid the sheet on the film and set the stack's height. Then r²SCAN+rVV10 relaxed its atoms for up to about eight steps at Γ, and r²SCAN at one other k-point lined up the sheet and the film's middle by the potentials at their atoms. The insulator's edges are medians over 6 cells of the glass alone, which PET-MAD quenched and r²SCAN relaxed. They are from PBE0 with 1/ε∞ of exact exchange, in one snapshot of PET-MAD's zero-point and 300 K vibrations. The sheet is cut from the 2H crystal, as r²SCAN+rVV10 relaxes that. Its edges are the free sheet's in HSE06, each moved as spin–orbit coupling moves r²SCAN's. The code is our DFT code, but for the crystal, the spin–orbit shifts and the glass's ε∞, which are VASP's.", "check_against_measurements": {"summary": "This method failed its check, against 20 barriers for holes by photoemission on MoS₂ and WS₂ of one or more layers. A change of insulator was 1.31 eV off (root mean square), where 0.5 was allowed and predicting no change gives 1.28. The values were 1.0 eV off, and the worst, one each of TiO₂ and ZnO, 2.5 eV. Three changes of channel on silica were 0.95 eV off, against 0.57. Six conduction edges by internal photoemission were from 0.4 eV too low to 1.4 eV too high. These figures are from before hydrogen was tethered to the anions in the melt. The channel's gap, which the barrier for electrons subtracts, is unchecked, as are the density, the permittivity and the bonds.", "properties": {}}, "caveats": ["The barriers rest on the dipoles of the film's faces, which the potential and the assumed amount of hydrogen set, and the standard errors leave that out. The potential feels no long-range field, and nothing keeps a film unpolarised. So a stack's barriers are for the film's middle, between faces whose own can differ by 2 eV. An insulator that is grown on a sheet may meet it quite differently, and its screening of the sheet's gap isn't included.", "A stack has a gap if r²SCAN gives it over 0.3 eV at its one k-point. The others are averaged in, and the mean is unsound if they are the majority.", "By our own rule, a cell is partly crystallised if its cations' strongest Bragg peak is over half a perfect crystal's. Glassy ones have 0.15 to 0.4 of it, and some lie between.", "The hybrid's gaps of these glasses can miss those of real films by about 2 eV either way. Silica's is 9.9 eV against a measured 8.9 (Afanas'ev and Stesmans, 2000).", "The quick quench leaves defects in some films, such as molecules of water, or silicon with under four anions."], "this_stack": {"electron_barrier_ev": 1.433, "hole_barrier_ev": 2.82, "r2scan_gap_at_one_k_point_ev": 1.996}, "mean_of_all_stacks": {"electron_barrier_ev": 1.415, "hole_barrier_ev": 2.844, "percent_with_a_gap": 100.0}, "partly_crystallised": false, "strongest_bragg_peak_of_the_cations": 0.183, "closest_pair_across_without_hydrogen": {"atoms": "Se–O", "angstrom": 3.12}, "hydrogens_on_no_anion": 0, "oxygens_with_two_or_more_hydrogens": 1, "quench_ps": 14.7, "structure_from_learned_potential": {"lattice_angstrom": [[11.46, 0.0, 0.0], [-5.73, 9.924, 0.0], [0.0, 0.0, 24.638]], "sites_fractional": [["Mo", 0.1731, 0.7023, 0.0767], ["Se", 0.8409, 0.3681, 0.0084], ["Se", 0.8389, 0.3691, 0.1418], ["Mo", 0.3396, 0.0335, 0.0754], ["Se", 0.008, 0.7017, 0.0083], ["Se", 0.0056, 0.7017, 0.1431], ["Mo", 0.1741, 0.201, 0.0756], ["Se", 0.84, 0.8672, 0.008], ["Se", 0.8401, 0.8685, 0.1422], ["Mo", 0.341, 0.5351, 0.0773], ["Se", 0.0084, 0.2023, 0.008], ["Se", 0.0066, 0.2003, 0.1425], ["Mo", 0.5049, 0.8663, 0.0758], ["Se", 0.1734, 0.535, 0.011], ["Se", 0.1722, 0.534, 0.144], ["Mo", 0.5076, 0.368, 0.0756], ["Se", 0.1737, 0.0347, 0.0082], ["Se", 0.1729, 0.0337, 0.1423], ["Mo", 0.6733, 0.7015, 0.0756], ["Se", 0.3411, 0.3703, 0.0097], ["Se", 0.3414, 0.3668, 0.1432], ["Mo", 0.841, 0.0343, 0.0748], ["Se", 0.505, 0.6997, 0.0088], ["Se", 0.5079, 0.7021, 0.1436], ["Mo", 0.6727, 0.2013, 0.075], ["Se", 0.3389, 0.8664, 0.0085], ["Se", 0.3399, 0.8682, 0.1434], ["Mo", 0.8405, 0.5359, 0.0753], ["Se", 0.5059, 0.2008, 0.0079], ["Se", 0.5066, 0.2007, 0.1426], ["Mo", 0.0068, 0.8677, 0.0754], ["Se", 0.6734, 0.5351, 0.0082], ["Se", 0.6738, 0.5354, 0.1426], ["Mo", 0.006, 0.367, 0.0762], ["Se", 0.6723, 0.0332, 0.0082], ["Se", 0.6732, 0.0338, 0.1413], ["Ge", 0.1232, 0.1609, 0.2819], ["O", 0.9439, 0.9183, 0.6852], ["O", 0.3333, 0.633, 0.5908], ["Hf", 0.5294, 0.7357, 0.6256], ["O", 0.1067, 0.5183, 0.7811], ["Hf", 0.1332, 0.1065, 0.7225], ["O", 0.3235, 0.8792, 0.57], ["O", 0.491, 0.7436, 0.8282], ["O", 0.8135, 0.14, 0.5168], ["O", 0.2214, 0.0215, 0.3842], ["Hf", 0.6093, 0.8316, 0.7673], ["O", 0.6723, 0.4447, 0.2898], ["O", 0.3303, 0.5238, 0.7657], ["Ge", 0.3044, 0.6812, 0.3398], ["Hf", 0.0872, 0.0734, 0.4171], ["Hf", 0.3479, 0.7243, 0.5175], ["O", 0.3791, 0.0834, 0.8541], ["O", 0.7327, 0.3165, 0.492], ["O", 0.4578, 0.0864, 0.656], ["O", 0.305, 0.5685, 0.4694], ["O", 0.5034, 0.3439, 0.4504], ["O", 0.4714, 0.0733, 0.3805], ["O", 0.2489, 0.4989, 0.889], ["O", 0.2064, 0.3541, 0.5814], ["O", 0.7224, 0.3508, 0.3912], ["O", 0.9597, 0.714, 0.3753], ["O", 0.7529, 0.7879, 0.7802], ["O", 0.6911, 0.8462, 0.3041], ["Hf", 0.5827, 0.7138, 0.3617], ["O", 0.8103, 0.8136, 0.5171], ["O", 0.716, 0.6486, 0.363], ["O", 0.1459, 0.2173, 0.3534], ["Hf", 0.0715, 0.6282, 0.725], ["O", 0.9742, 0.0546, 0.5873], ["Ge", 0.1466, 0.7759, 0.583], ["O", 0.95, 0.0608, 0.2673], ["Hf", 0.611, 0.0837, 0.709], ["O", 0.9615, 0.3055, 0.4158], ["Hf", 0.3212, 0.927, 0.7909], ["O", 0.5052, 0.9588, 0.7698], ["O", 0.9275, 0.9384, 0.3691], ["Ge", 0.3817, 0.1906, 0.6491], ["O", 0.1965, 0.2506, 0.4683], ["O", 0.7685, 0.5757, 0.4653], ["O", 0.2398, 0.7997, 0.7298], ["O", 0.331, 0.8532, 0.4553], ["O", 0.5464, 0.8241, 0.5383], ["O", 0.164, 0.2359, 0.79], ["Ge", 0.4757, 0.9938, 0.6012], ["Hf", 0.1165, 0.4779, 0.5944], ["O", 0.0417, 0.8837, 0.4532], ["Hf", 0.3196, 0.2254, 0.8261], ["O", 0.1979, 0.3273, 0.2583], ["O", 0.488, 0.3117, 0.6954], ["O", 0.4602, 0.3899, 0.7973], ["Hf", 0.711, 0.2775, 0.3103], ["O", 0.8047, 0.2061, 0.2499], ["O", 0.0591, 0.3917, 0.5146], ["O", 0.6985, 0.3728, 0.6265], ["O", 0.4631, 0.5029, 0.5305], ["Hf", 0.4673, 0.479, 0.7259], ["O", 0.9225, 0.4617, 0.5788], ["Hf", 0.0278, 0.2035, 0.5306], ["O", 0.4774, 0.5319, 0.6379], ["O", 0.275, 0.3266, 0.6973], ["Hf", 0.2926, 0.624, 0.828], ["Hf", 0.8657, 0.0785, 0.6514], ["O", 0.9719, 0.7205, 0.7538], ["O", 0.4373, 0.523, 0.3914], ["O", 0.4024, 0.626, 0.3016], ["O", 0.0832, 0.6312, 0.4372], ["O", 0.8224, 0.6556, 0.6131], ["O", 0.7355, 0.0092, 0.7235], ["O", 0.12, 0.4836, 0.6763], ["Hf", 0.1462, 0.8152, 0.4084], ["Hf", 0.7719, 0.21, 0.4296], ["O", 0.5727, 0.1092, 0.5542], ["O", 0.9, 0.4742, 0.2979], ["O", 0.0686, 0.6721, 0.6394], ["O", 0.5296, 0.1716, 0.2811], ["O", 0.1938, 0.5115, 0.3615], ["O", 0.6696, 0.5365, 0.7211], ["O", 0.4574, 0.7997, 0.377], ["Hf", 0.7702, 0.258, 0.5716], ["O", 0.953, 0.2622, 0.6011], ["O", 0.6837, 0.8053, 0.4306], ["O", 0.2589, 0.7767, 0.8415], ["O", 0.8867, 0.7803, 0.27], ["O", 0.4118, 0.3243, 0.3253], ["Hf", 0.8414, 0.7566, 0.4348], ["Ge", 0.3799, 0.4126, 0.5892], ["O", 0.2144, 0.0748, 0.6568], ["Hf", 0.304, 0.4173, 0.3261], ["Ge", 0.8971, 0.8163, 0.7466], ["O", 0.2728, 0.2501, 0.9007], ["O", 0.6731, 0.2615, 0.7387], ["O", 0.0107, 0.9671, 0.7869], ["Hf", 0.7278, 0.9306, 0.4978], ["O", 0.2154, 0.08, 0.2733], ["O", 0.5055, 0.8955, 0.648], ["O", 0.1493, 0.6503, 0.5416], ["Ge", 0.6752, 0.406, 0.4517], ["Hf", 0.1071, 0.4796, 0.4415], ["O", 0.726, 0.1377, 0.6395], ["O", 0.2265, 0.7755, 0.3363], ["O", 0.6279, 0.0044, 0.4467], ["Hf", 0.8952, 0.8452, 0.5919], ["Hf", 0.3832, 0.4191, 0.4622], ["O", 0.0083, 0.1873, 0.7048], ["Ge", 0.6783, 0.3948, 0.7014], ["Hf", 0.3709, 0.1349, 0.3259], ["Ge", 0.4736, 0.9454, 0.4135], ["O", 0.4009, 0.2705, 0.5867], ["Hf", 0.1497, 0.3806, 0.7378], ["Ge", 0.8646, 0.5346, 0.6262], ["O", 0.2703, 0.0731, 0.766], ["O", 0.7316, 0.8712, 0.6176], ["O", 0.0713, 0.8655, 0.5669], ["Ge", 0.8626, 0.9042, 0.3023], ["Hf", 0.8404, 0.6195, 0.3138], ["O", 0.5339, 0.7056, 0.7069], ["O", 0.8732, 0.4928, 0.6953], ["O", 0.7415, 0.1525, 0.353], ["O", 0.9411, 0.0547, 0.4698], ["H", 0.8429, 0.1552, 0.2666], ["H", 0.9849, 0.4828, 0.3083], ["H", 0.5777, 0.4142, 0.2981], ["H", 0.7532, 0.1527, 0.2187], ["H", 0.2575, 0.3259, 0.9028], ["H", 0.9606, 0.9955, 0.8091], ["H", 0.4069, 0.0801, 0.8906], ["H", 0.2034, 0.5006, 0.9215]]}, "structure_after_r2scan": {"lattice_angstrom": [[11.46, 0.0, 0.0], [-5.73, 9.924, 0.0], [0.0, 0.0, 24.638]], "sites_fractional": [["Mo", 0.1566, 0.7541, 0.0754], ["Se", 0.8234, 0.4208, 0.008], ["Se", 0.8232, 0.42, 0.1431], ["Mo", 0.3238, 0.0873, 0.0755], ["Se", 0.99, 0.7539, 0.0081], ["Se", 0.9908, 0.7537, 0.1433], ["Mo", 0.1582, 0.2543, 0.075], ["Se", 0.8239, 0.9198, 0.0078], ["Se", 0.8225, 0.9202, 0.1428], ["Mo", 0.3242, 0.5876, 0.0755], ["Se", 0.9916, 0.2545, 0.0074], ["Se", 0.9924, 0.2537, 0.1421], ["Mo", 0.4884, 0.9184, 0.0749], ["Se", 0.1564, 0.5871, 0.0084], ["Se", 0.1567, 0.5869, 0.143], ["Mo", 0.4912, 0.4204, 0.0754], ["Se", 0.1562, 0.0858, 0.0081], ["Se", 0.1569, 0.0878, 0.1428], ["Mo", 0.6563, 0.7538, 0.0753], ["Se", 0.3257, 0.4217, 0.0085], ["Se", 0.3252, 0.4213, 0.1425], ["Mo", 0.8248, 0.0872, 0.0747], ["Se", 0.4896, 0.7528, 0.0073], ["Se", 0.4899, 0.7535, 0.143], ["Mo", 0.6562, 0.2546, 0.0752], ["Se", 0.3227, 0.9204, 0.0076], ["Se", 0.3232, 0.9201, 0.1429], ["Mo", 0.824, 0.5874, 0.0757], ["Se", 0.4897, 0.2536, 0.0076], ["Se", 0.4899, 0.254, 0.1432], ["Mo", 0.9897, 0.9198, 0.0759], ["Se", 0.6577, 0.5874, 0.008], ["Se", 0.657, 0.5877, 0.1431], ["Mo", 0.9897, 0.4197, 0.0755], ["Se", 0.6563, 0.0869, 0.0078], ["Se", 0.6554, 0.0856, 0.1407], ["Ge", 0.1291, 0.1453, 0.2813], ["O", 0.9476, 0.9037, 0.6848], ["O", 0.337, 0.6176, 0.5913], ["Hf", 0.5328, 0.7197, 0.6263], ["O", 0.11, 0.5033, 0.7817], ["Hf", 0.1379, 0.0921, 0.7226], ["O", 0.3282, 0.8636, 0.5702], ["O", 0.4946, 0.7294, 0.8281], ["O", 0.8185, 0.1247, 0.5167], ["O", 0.2265, 0.008, 0.3843], ["Hf", 0.6128, 0.8181, 0.7674], ["O", 0.6789, 0.4323, 0.29], ["O", 0.3332, 0.5084, 0.7662], ["Ge", 0.3097, 0.6651, 0.3406], ["Hf", 0.0923, 0.0594, 0.417], ["Hf", 0.3529, 0.7085, 0.5177], ["O", 0.3772, 0.0644, 0.8548], ["O", 0.7389, 0.3024, 0.4921], ["O", 0.4632, 0.0724, 0.6553], ["O", 0.3079, 0.5509, 0.4701], ["O", 0.5091, 0.3313, 0.4515], ["O", 0.4749, 0.0558, 0.3805], ["O", 0.2496, 0.4916, 0.8911], ["O", 0.2114, 0.3397, 0.5816], ["O", 0.7241, 0.3334, 0.3916], ["O", 0.9658, 0.7024, 0.3745], ["O", 0.7554, 0.7723, 0.7792], ["O", 0.6942, 0.8341, 0.3058], ["Hf", 0.5874, 0.6984, 0.3625], ["O", 0.8156, 0.7984, 0.517], ["O", 0.7214, 0.6351, 0.3627], ["O", 0.1491, 0.2021, 0.3531], ["Hf", 0.0764, 0.6125, 0.7246], ["O", 0.9773, 0.0385, 0.5868], ["Ge", 0.1512, 0.7599, 0.5825], ["O", 0.9548, 0.0509, 0.268], ["Hf", 0.6155, 0.0688, 0.7084], ["O", 0.9661, 0.2906, 0.4167], ["Hf", 0.3244, 0.913, 0.7899], ["O", 0.508, 0.9444, 0.7689], ["O", 0.9319, 0.9251, 0.3693], ["Ge", 0.3861, 0.1755, 0.6489], ["O", 0.2012, 0.2363, 0.4683], ["O", 0.7754, 0.5614, 0.4644], ["O", 0.2451, 0.784, 0.7289], ["O", 0.3354, 0.8379, 0.4564], ["O", 0.5503, 0.8076, 0.5383], ["O", 0.1662, 0.2189, 0.7911], ["Ge", 0.4812, 0.9786, 0.6009], ["Hf", 0.1208, 0.4628, 0.5951], ["O", 0.0467, 0.8697, 0.4532], ["Hf", 0.3221, 0.2104, 0.8279], ["O", 0.2062, 0.3111, 0.2575], ["O", 0.4914, 0.2968, 0.6953], ["O", 0.462, 0.3717, 0.7974], ["Hf", 0.7191, 0.2657, 0.3097], ["O", 0.8154, 0.2022, 0.2488], ["O", 0.0621, 0.3758, 0.5154], ["O", 0.7022, 0.3582, 0.6267], ["O", 0.4689, 0.49, 0.5308], ["Hf", 0.4699, 0.463, 0.7269], ["O", 0.9272, 0.4464, 0.5792], ["Hf", 0.033, 0.1882, 0.5304], ["O", 0.4806, 0.5158, 0.6387], ["O", 0.2776, 0.3107, 0.6984], ["Hf", 0.2961, 0.6113, 0.8282], ["Hf", 0.8701, 0.0632, 0.6516], ["O", 0.9784, 0.7079, 0.7527], ["O", 0.4419, 0.5066, 0.3917], ["O", 0.4068, 0.6102, 0.3021], ["O", 0.0877, 0.6175, 0.4369], ["O", 0.8275, 0.641, 0.6133], ["O", 0.7395, 0.9942, 0.723], ["O", 0.1222, 0.4667, 0.677], ["Hf", 0.1511, 0.8015, 0.408], ["Hf", 0.7761, 0.1942, 0.4291], ["O", 0.5784, 0.0934, 0.5536], ["O", 0.9079, 0.4643, 0.3003], ["O", 0.0745, 0.6566, 0.639], ["O", 0.5372, 0.1589, 0.2814], ["O", 0.1984, 0.4959, 0.3628], ["O", 0.6725, 0.5212, 0.7219], ["O", 0.4602, 0.7812, 0.3793], ["Hf", 0.7761, 0.2425, 0.5711], ["O", 0.9573, 0.2461, 0.6012], ["O", 0.6881, 0.7902, 0.4312], ["O", 0.2618, 0.7631, 0.8403], ["O", 0.8897, 0.7702, 0.2702], ["O", 0.4151, 0.3069, 0.3262], ["Hf", 0.8469, 0.7433, 0.4347], ["Ge", 0.3851, 0.3982, 0.5892], ["O", 0.2186, 0.0603, 0.6565], ["Hf", 0.3085, 0.4011, 0.3257], ["Ge", 0.9002, 0.8006, 0.7463], ["O", 0.2881, 0.2511, 0.9019], ["O", 0.6773, 0.2463, 0.7382], ["O", 0.0146, 0.9505, 0.7866], ["Hf", 0.7328, 0.9154, 0.4986], ["O", 0.2183, 0.061, 0.2736], ["O", 0.5095, 0.88, 0.648], ["O", 0.1539, 0.6346, 0.5409], ["Ge", 0.6804, 0.3912, 0.4519], ["Hf", 0.1104, 0.4654, 0.4424], ["O", 0.7297, 0.1213, 0.6388], ["O", 0.234, 0.7615, 0.3367], ["O", 0.6324, 0.9888, 0.4472], ["Hf", 0.9, 0.8299, 0.5918], ["Hf", 0.3871, 0.4048, 0.4627], ["O", 0.0121, 0.1723, 0.705], ["Ge", 0.6818, 0.3801, 0.7013], ["Hf", 0.376, 0.1183, 0.325], ["Ge", 0.4777, 0.929, 0.4141], ["O", 0.4056, 0.2559, 0.5864], ["Hf", 0.1521, 0.3646, 0.7394], ["Ge", 0.8681, 0.5187, 0.6263], ["O", 0.2754, 0.0601, 0.7654], ["O", 0.7352, 0.8555, 0.6169], ["O", 0.0765, 0.8506, 0.5669], ["Ge", 0.8657, 0.8937, 0.3025], ["Hf", 0.8464, 0.6091, 0.313], ["O", 0.5361, 0.691, 0.7074], ["O", 0.8772, 0.4787, 0.6955], ["O", 0.7472, 0.1393, 0.3527], ["O", 0.9448, 0.0387, 0.4696], ["H", 0.8572, 0.151, 0.2619], ["H", 0.9937, 0.4737, 0.31], ["H", 0.5841, 0.4009, 0.298], ["H", 0.7591, 0.1521, 0.2176], ["H", 0.278, 0.3299, 0.9054], ["H", 0.9673, 0.9812, 0.8096], ["H", 0.4013, 0.0563, 0.8915], ["H", 0.1875, 0.4842, 0.9191]]}, "definitions": "The barrier for holes is the channel's valence edge less the insulator's, and that for electrons is the insulator's conduction edge less the channel's. By our own rule, the glass's valence edge passes over one filled level for every 20 anions, which in oxides usually puts it 0.2 to 0.7 eV under the highest, and with nitrogen can put it further. Its conduction edge passes over up to as many empty levels that are spread over fewer than ten atoms.", "run_times": ["r²SCAN and HSE06 on the channel in our DFT code, 2 runs (3 to 12 atoms): 10 to 58 s each on 16 vCPUs (AMD EPYC).", "melt, quench and vibrations of the glass with PET-MAD, 6 runs (102 atoms): 838 to 933 s each on 4 vCPUs (Intel Xeon).", "r²SCAN relaxation of the glass in our DFT code, 6 runs (102 atoms): 213 to 309 s each on 16 vCPUs (AMD EPYC).", "levels of the glass in our DFT code, once with HSE06 and twice with dielectric-dependent PBE0, 6 runs (102 atoms): 456 to 827 s each on 16 vCPUs (AMD EPYC, Intel Xeon).", "melt and quench of the film with PET-MAD, 16 runs (132 atoms): 987 to 2,175 s each on 4 vCPUs (AMD EPYC, Intel Xeon).", "relaxation of the sheet on the film with PET-MAD and D3, 16 runs (168 atoms): 378 to 940 s each on 4 vCPUs (AMD EPYC, Intel Xeon).", "r²SCAN+rVV10 relaxation of the stack in our DFT code, 16 runs (168 atoms): 111 to 201 s each on 16 vCPUs (AMD EPYC)."]}